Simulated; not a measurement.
{"formula": "Zr", "space_group": "P6/mmm", "property": "a calculation that gave no result", "of": {"calculation": "a core-hole calculation", "settings": {"element": "Zr", "functional": "hse06"}}, "method": {"name": "a core-hole calculation in HSE06, for the crystal as relaxed in r²SCAN", "program": "dft"}, "structure": {"cell": {"a": 5.039, "c": 3.157}, "sites": [["Zr", "1a", 0, 0, 0], ["Zr", "2d", "1/3", "2/3", 0.5]], "relaxed_in": "r²SCAN", "starting_structure": "a calculated one from the Materials Cloud three-dimensional crystals database, as copied in the data set Massive Atomic Diversity"}, "ground_state": {"method": "r²SCAN", "program": "dft", "energy_above_hull_meV_per_atom": 0, "magnetic_order": "none"}, "notes_on_the_results": {"notes": ["The DFT code gave no binding energy, since with the hole the supercell's moments or occupations changed by more than it allows for a hole."]}, "run_times": {"this_calculation": ["HSE06 single point (3 atoms, 432 k-points): 12 s on 16 vCPUs (AMD EPYC).", "HSE06 ΔSCF core-level binding energy from a ground state and a spin-polarised core-hole run, with its final state rejected (36 atoms, 36 k-points): 22 min on 32 vCPUs (AMD EPYC).", "Together these used 12 vCPU-hours."]}}